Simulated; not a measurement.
{"formula": "SrWO4", "space_group": "I4_1/a", "property": "the electronic and static permittivities, Born charges and optical vibrations at Γ", "method": {"name": "the dielectric response, starting from the crystal as relaxed in r²SCAN", "program": "our DFT code", "run_in": "r²SCAN", "as_run": ["Our DFT code calculated the response to a field and the vibrations at Γ by perturbation theory in r²SCAN, for the relaxed crystal."], "by_quantity": ["birefringence: r²SCAN, of the electrons alone, at long wavelengths; in size", "refractive index: r²SCAN, of the electrons alone, at long wavelengths"], "in_general": "Perturbation theory gives the electronic permittivity and, except in most magnets, the Born charges. Where it can't take the ground state's functional, another stands in. Harmonic vibrations give the ions' part. Against measurements, r²SCAN's electronic permittivity was typically 5% off (HSE06's 2%), at worst 31% high or 66% low, and the top frequency 3%. Across 120 crystals, r²SCAN's static permittivity was typically 4% off below 20, and 21% above. Our DFT code gives the electrons' response and force constants. A repeat uses VASP. Our own scripts take slopes where runs give only forces or Berry phases, impose symmetry and sum rules, find the modes, and apply Gonze and Lee's formulas."}, "notes": ["Our DFT code calculated the response to a field and the vibrations at Γ by perturbation theory in r²SCAN, for the relaxed crystal."], "values": {"electronic_permittivity": 3.34, "static_permittivity": 8.7, "refractive_index": 1.829, "birefringence": 0.009, "lowest_optical_vibration_at_Γ_in_cm⁻¹": 75, "highest_vibration_at_Γ_without_the_longitudinal_shift_in_cm⁻¹": 933, "highest_vibration_at_Γ_with_the_longitudinal_shift_in_cm⁻¹": 933}, "structure": {"origin_choice": 2, "cell": {"a": 5.431, "c": 11.93}, "sites": [["Sr", "4a", 0, 0.25, 0.125], ["W", "4b", 0, 0.25, 0.625], ["O", "16f", 0.1411, 0.015, 0.7076]], "relaxed_in": "r²SCAN", "starting_structure": "a calculated one from the Materials Project"}, "notes_on_the_results": {"notes": ["Electronic permittivity ε∞, with the ions held: 3.33 in the plane of a and b and 3.37 along c, with a mean of 3.34. Well below the gap and above the vibrations, the mean gives a refractive index of 1.829, and the birefringence is 0.009, with the higher index for a field along c.", "Born charges in e, as means over directions: Sr +2.82, W +4.25, O −1.77 (principal values −3.14, −1.15 and −1.02).", "Static permittivity, with the ions free and the cell held: 9.19 in the plane of a and b and 7.62 along c, with a mean of 8.66. Of the 5.32 that the ions add to the mean, 2.05 comes from the vibration at 134 cm⁻¹ (kinetic energy 75% O and 23% Sr), 0.82 from that at 153 cm⁻¹ (50% Sr, 28% O and 22% W) and 0.58 from that at 252 cm⁻¹ (90% O). The polar vibrations' mean frequency, weighted by what each adds and taken over inverse squares, is 167 cm⁻¹.", "Optical vibrations at Γ, without the longitudinal shift, run from 75 to 933 cm⁻¹, and number 33. The lowest one's kinetic energy is 79% W and 14% O, and the highest one's 100% O. With the field that a long polar wave brings, the polar vibrations reach 905 cm⁻¹ at most, so the highest frequency is still the 933 of one that isn't polar."]}, "run_times": {"this_calculation": ["Our DFT code, r²SCAN DFPT Γ-point phonons, permittivity and Born charges with their ground state (12 atoms, 75 k-points, 75-point k-mesh for the density and further k-points of its own for the field's response): 18 s on 16 vCPUs (Intel Xeon)."]}}